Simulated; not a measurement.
{"formula": "MgZr6N", "space_group": "P-1", "property": "electric field gradients and quadrupole couplings", "method": {"name": "r²SCAN", "program": "dft", "known_error": "In our tests on 74 crystals, 83 quadrupole couplings of various elements lay typically 10% from the measured ones, and within 25% four times in five, though small ones can be far off."}, "notes": ["The gradients are for atoms at rest. Vzz is the tensor's principal value of largest size. A coupling is the size of eQVzz/h, for the isotope's tabulated quadrupole moment Q (Stone, IAEA, INDC(NDS)-0833, 2021). A site's number counts its element's sites in the structure's order."], "caution": "Some of these results are doubtful; see the notes after them.", "structure": {"cell": {"a": 5.274, "b": 5.858, "c": 5.943, "alpha": 98.65, "beta": 112.75, "gamma": 89.47}, "sites": [["Mg", "1a", 0, 0, 0], ["Zr", "2i", 0.0873, 0.602, 0.2751], ["Zr", "2i", 0.3179, 0.1789, 0.5517], ["Zr", "2i", 0.4467, 0.6988, 0.8391], ["N", "1h", 0.5, 0.5, 0.5]], "relaxed_in": "r²SCAN", "starting_structure": "a calculated one from the Alexandria database"}, "values": {"sites": {"Mg": {"Vzz_1e21_V_per_m2": -0.78, "asymmetry": 0.84, "isotope": "25Mg", "quadrupole_coupling_size_MHz": 3.76, "highest_NQR_line_MHz": 1.02}, "Zr1": {"Vzz_1e21_V_per_m2": -12.0, "asymmetry": 0.55, "isotope": "91Zr", "quadrupole_coupling_size_MHz": 51.2, "highest_NQR_line_MHz": 14.6}, "Zr2": {"Vzz_1e21_V_per_m2": -12.6, "asymmetry": 0.56, "isotope": "91Zr", "quadrupole_coupling_size_MHz": 53.4, "highest_NQR_line_MHz": 15.2}, "Zr3": {"Vzz_1e21_V_per_m2": -5.75, "asymmetry": 0.54, "isotope": "91Zr", "quadrupole_coupling_size_MHz": 24.5, "highest_NQR_line_MHz": 6.98}, "N": {"Vzz_1e21_V_per_m2": 0.98, "asymmetry": 0.87, "Vzz_axis": "at 82° to its shortest bond (to Zr)", "isotope": "14N", "quadrupole_coupling_size_MHz": 0.484, "highest_NQR_line_MHz": 0.468}}}, "ground_state": {"method": "r²SCAN", "program": "dft", "energy_above_hull_meV_per_atom": 98, "magnetic_order": "none"}, "notes_on_the_results": {"notes": ["By Löwdin's projections, N's p orbital along the axis of Vzz holds 1.39 electrons, and the two across it 1.41 each on average. These counts move charge from anions to cations, so they compare only between sites with like neighbours, and to about 0.03 electron. In our tests an imbalance of under 0.2 electron followed the gradient poorly.", "At Mg, Zr1, Zr2 and Zr3, a coarser mesh of k-points may change the gradient by up to a quarter, or by 0.04 × 10²¹ V/m² where it is small.", "Where the asymmetry is near 1, Vzz's sign and axis say little."]}, "run_times": {"this_property": ["r²SCAN single point with electric field gradients, 2 runs (8 atoms): 24 s (1,200 k-points) and 36 s (2,496 k-points) on 16 vCPUs (AMD EPYC).", "r²SCAN single point (8 atoms, 560 k-points): 18 s on 16 vCPUs (AMD EPYC).", "Together these used 21 vCPU-minutes."]}}